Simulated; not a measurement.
{"formula": "La5AuSe4", "space_group": "Immm", "property": "Mössbauer parameters", "of": {"nucleus": "197Au"}, "method": {"name": "r²SCAN+rVV10", "program": "dft", "known_error": "Those of linear gold(I) were 11 to 38% too small, and those of square-planar gold(III) up to 1.9 mm/s off, most of all where the measured one is near zero."}, "notes": ["Spin–orbit coupling is left out, which can move the gradients at and beside Au. In our tests it moved some heavy elements' by next to nothing, and Bi's in Bi₂Se₃ by over half.", "The line was fitted to shifts from −1.47 to +2.45 mm/s, so one outside that range may be further off."], "structure": {"cell": {"a": 4.279, "b": 6.144, "c": 21.75}, "sites": [["La", "2a", 0, 0, 0], ["La", "4i", 0, 0, 0.199], ["La", "4i", 0, 0, 0.4002], ["Au", "2d", 0.5, 0, 0.5], ["Se", "4j", 0.5, 0, 0.1011], ["Se", "4j", 0.5, 0, 0.299]], "relaxed_in": "r²SCAN+rVV10", "starting_structure": "a calculated one from the Alexandria database"}, "values": {"sites": {"Au": {"isomer_shift_mm_per_s": null, "quadrupole_splitting_mm_per_s": -2.65, "Vzz_1e21_V_per_m2": -23.4, "asymmetry": 0.67, "Vzz_axis": "along b (towards a neighbouring La)"}}}, "ground_state": {"method": "r²SCAN+rVV10", "program": "dft", "energy_above_hull_meV_per_atom": 24, "magnetic_order": "none"}, "notes_on_the_results": {"notes": ["The parameters are for atoms at rest. Velocities are for the γ ray of 77.3 keV. The splitting has the sign of eQVzz, for the ground level's tabulated quadrupole moment Q of +547 mb (Stone, IAEA, INDC(NDS)-0833, 2021).", "At Au the isomer shift comes out as +8.60 mm/s.", "By Löwdin's projections in the DFT code, Au's d orbitals hold 9.53 electrons, and dxy + dx²−y² − (dxz + dyz)/2 − dz² is 0.00, with z along the axis of Vzz. These counts move charge from anions to cations, so they compare only between sites with like neighbours, and to about 0.03 electron. A positive imbalance makes Vzz more positive, but uneven p orbitals, which aren't counted, often outweigh it.", "The isomer shift is against a source in Pt, from the density at the nucleus by a straight line that is fitted to the measured shifts of 12 sites. It misses those by nearly a fifth of their range, so the shift isn't given as a value."]}, "run_times": {"this_property": ["r²SCAN+rVV10 single point with electric field gradients (10 atoms, 1,620 k-points): 49 s on 16 vCPUs (Intel Xeon).", "r²SCAN+rVV10 single point with electric field gradients on a coarser k-mesh as a check (10 atoms, 675 k-points): 2.5 min on 4 vCPUs (Intel Xeon).", "r²SCAN+rVV10 single point (10 atoms, 336 k-points): 20 s on 16 vCPUs (AMD EPYC).", "Together these used 28 vCPU-minutes."]}}